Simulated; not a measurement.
{"formula": "YSc5Zn6", "space_group": "Immm", "property": "plasma frequency and Fermi velocity", "method": {"name": "r²SCAN", "program": "The DFT code and BoltzTraP2 26.3.1", "known_error": "In our tests on 28 metals, its plasma frequencies missed the measured ones by 13% in the median and were mostly too high, most of all in the magnets Fe and FeSn, at 1.7 and 2.6 times the measured."}, "notes": ["BoltzTraP2 interpolated the bands from 2800 irreducible k-points. The sums over the Fermi surface are at 300 K, without spin–orbit coupling. The plasma frequency is Drude's, unscreened. All electrons are taken to have one mean free path λ, which isn't calculated. Correlations that make electrons heavier are left out."], "values": {"plasma_frequency_eV": 3.85, "rms_fermi_velocity_1e5_m_per_s": 3.8, "resistivity_times_mean_free_path_1e-16_ohm_m2": 13.6, "lowest_plasma_frequency_eV": 3.36, "highest_plasma_frequency_eV": 4.1, "resistivity_times_mean_free_path_along_best_axis_1e-16_ohm_m2": 12.5, "resistivity_times_mean_free_path_along_worst_axis_1e-16_ohm_m2": 16.4}, "structure": {"cell": {"a": 4.763, "b": 6.752, "c": 14.296}, "sites": [["Y", "2a", 0, 0, 0], ["Sc", "2d", 0.5, 0, 0.5], ["Sc", "4i", 0, 0, 0.3309], ["Sc", "4j", 0.5, 0, 0.1643], ["Zn", "4h", 0, 0.2285, 0.5], ["Zn", "8l", 0, 0.2613, 0.171]], "relaxed_in": "r²SCAN", "starting_structure": "a calculated one from the Alexandria database"}, "ground_state": {"method": "r²SCAN", "program": "dft", "energy_above_hull_meV_per_atom": 11, "magnetic_order": "none"}, "notes_on_the_results": {"notes": ["The plasma frequency is 4.10 eV along c, 4.05 along a and 3.36 along b, with a root mean square of 3.85. On their own k-mesh, these sums have 0.75 states per eV and atom at the Fermi level.", "The resistivity times λ is 12.5 × 10⁻¹⁶ Ω m² along c, 12.5 along a and 16.4 along b, with a harmonic mean of 13.6."]}, "run_times": {"this_property": ["r²SCAN single point with band energies, 10 runs (12 atoms, 192 k-points): from 9 s (bands at 65 k-points) to 53 s (bands at 1,400 k-points) on 16 vCPUs (AMD EPYC), summing to 4.5 min.", "BoltzTraP2, band interpolation and Boltzmann transport, 5 runs (12 atoms): from 4 s (7 bands, 65 irreducible k-points) to 62 s (8 bands, 2,800 irreducible k-points) on 4 vCPUs, summing to 86 s.", "Together these used 78 vCPU-minutes."]}}